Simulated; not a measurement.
{"material": "amorphous Si₅₃Al₄₀Zr₇ oxide", "family": "silicate glasses and oxynitrides", "design": {"base": "Si", "second": "Al", "second_percent": 40, "third": "Zr", "third_percent": 7, "fourth": null, "fourth_percent": 0, "nitrogen": 0}, "nominal_atomic_percent": {"Al": 14.29, "O": 64.29, "Si": 18.93, "Zr": 2.5}, "method": "One cell of this glass, which learned potentials quenched from the melt and DFT then relaxed. One cell's values scatter about the glass's. Springs kept the hot anions from pairing. So fast a quench leaves more disorder than a real glass has, and the composition may really crystallise or unmix. VASP then calculated the cells in r²SCAN+rVV10 at one k-point, without spin. A cell counts as relaxed if no force is over 0.15 eV/Å. A learned potential proposes how the ions follow a strain or a field, and directions in which it slides are pinned. That can leave one cell's modulus a fifth too high. The moduli are Voigt's averages, an upper bound. Neighbours are counted within 1.32 times the cation's usual distance to its three nearest anions, and their means are over the cations. The mean bond length averages each kind of bond's median. The formation energy is from the elements' crystals and molecules, whose runs had their own cutoff and k-meshes, with no correction. The electrons' responses are plain r²SCAN's. The spectrum is of independent electrons on a finer mesh, with the empty bands raised by HSE06's shift. Tauc's line is fitted where α is 30,000 to 200,000 per cm, and no gap is given where it ends well below the cells' lowest transitions. The index is at 633 nm, from ε∞ in a finite field, with that spectrum's dispersion.", "check_against_measurements": {"summary": "Against measurements on dense films and bulk glasses of oxides and oxynitrides, this method's mean error, and its root-mean-square error in a change, were: density 1% low and 5% (45 cases); Young's modulus 18% low and 21% (29 cases); index 1% high and 3% (34 cases); dielectric constant κ 3% low and 37% (76 cases); Tauc gap 13% low and 23% (31 cases, and 1 with no value). Over amorphous materials of all sorts, they were 1% high and 2% for 50 bond lengths, and 1% high and 13% for 53 coordination numbers. No formation energy or thermal conductivity was compared.", "properties": {"density": {"bar": "met", "least_change_taken_as_resolved": "12%"}, "Young's modulus": {"bar": "missed, with an error in a change of 21% (23% among films), against a bar of 11% and 64% for predicting no change", "least_change_taken_as_resolved": "26%"}, "refractive index": {"bar": "missed, with an error in a change of 4.1% among films, against a bar of 3.5% and 19% for predicting no change", "least_change_taken_as_resolved": "7%"}, "dielectric constant κ": {"bar": "missed, with an error in a change of 37% (45% among films), against a bar of 15% and 90% for predicting no change", "least_change_taken_as_resolved": "57%"}, "Tauc gap": {"bar": "missed, with an error in a change of 23%, against a bar of 9% and 39% for predicting no change", "least_change_taken_as_resolved": "26%"}, "mean bond length": {"bar": "missed, with an error in a change of 2.7% among films, against a bar of 2% and 22% for predicting no change", "least_change_taken_as_resolved": "4%"}, "mean coordination number": {"bar": "missed, with an error in a change of 13% (15% among films), against a bar of 10% and 69% for predicting no change", "least_change_taken_as_resolved": "17%"}}}, "atoms_in_the_cell": {"Al": 14, "O": 63, "Si": 18, "Zr": 3}, "density_g_per_cm3": 2.841, "youngs_modulus_gpa": 87.738, "mean_coordination": 4.371, "mean_bond_length_angstrom": 1.764, "formation_energy_ev_per_atom": -3.066, "static_dielectric_constant": 6.228, "refractive_index": 1.606, "tauc_gap_ev": 5.459, "bulk_modulus_gpa": 52.741, "shear_modulus_gpa": 35.878, "electronic_dielectric_constant": 2.54, "hse06_gap_between_levels_at_gamma_ev": 5.327, "failures": [], "structure_from_the_learned_potential": {"cubic_cell_side_angstrom": 10.912, "positions_angstrom": {"Al": [[2.049, 2.347, 7.113], [9.61, 5.999, 1.76], [8.493, 10.464, 5.778], [7.64, 6.1, 9.909], [4.574, 3.841, 7.185], [3.241, 6.16, 9.516], [7.487, 8.038, 7.148], [1.109, 2.556, 2.538], [3.907, 8.615, 7.218], [8.625, 7.11, 4.754], [7.016, 2.329, 7.624], [10.048, 0.559, 10.755], [9.986, 3.48, 3.954], [3.348, 8.569, 0.994]], "O": [[6.061, 0.7, 0.747], [0.401, 2.433, 7.325], [10.293, 1.978, 2.916], [1.489, 4.073, 1.866], [9.407, 2.921, 5.462], [1.79, 5.635, 4.364], [0.363, 6.834, 9.108], [6.752, 1.028, 8.7], [7.317, 9.218, 1.455], [10.173, 10.628, 1.581], [5.087, 6.769, 4.227], [10.055, 6.143, 4.996], [3.733, 2.057, 7.766], [2.517, 7.925, 2.422], [8.792, 10.818, 3.997], [3.626, 3.535, 4.046], [4.072, 10.172, 7.997], [3.188, 7.167, 0.009], [8.42, 7.278, 3.008], [1.835, 1.185, 1.872], [5.943, 5.671, 10.255], [4.754, 0.482, 5.742], [0.846, 0.659, 10.333], [4.839, 5.337, 6.349], [5.868, 1.962, 3.81], [9.557, 2.237, 10.556], [7.654, 9.785, 7.542], [4.05, 4.726, 8.838], [0.469, 10.569, 3.854], [4.353, 2.44, 1.863], [10.659, 4.192, 9.009], [2.85, 7.451, 8.248], [8.253, 4.458, 9.846], [7.348, 0.957, 5.949], [8.823, 2.596, 7.934], [5.473, 7.893, 6.726], [7.267, 6.516, 5.747], [2.022, 9.758, 0.828], [2.246, 0.661, 6.484], [10.622, 5.485, 0.396], [1.112, 6.491, 6.639], [2.656, 3.813, 6.328], [9.494, 4.652, 2.835], [2.824, 9.023, 5.913], [1.022, 3.187, 4.28], [6.18, 3.762, 8.29], [8.917, 10.63, 9.758], [5.258, 2.995, 10.546], [8.561, 8.629, 5.673], [8.28, 6.758, 0.622], [0.606, 8.942, 7.52], [9.958, 0.419, 6.43], [0.084, 7.162, 2.079], [7.824, 7.102, 8.536], [0.703, 8.165, 4.564], [1.935, 5.18, 10.23], [3.518, 0.937, 10.796], [6.006, 6.947, 1.882], [5.852, 4.48, 3.029], [6.488, 9.649, 9.931], [5.805, 2.788, 6.266], [4.782, 9.406, 1.07], [3.754, 5.598, 2.144]], "Si": [[7.443, 7.642, 1.751], [9.908, 2.047, 6.71], [5.15, 5.954, 2.816], [2.302, 4.12, 4.746], [0.358, 5.385, 9.871], [5.63, 6.536, 5.73], [3.822, 0.527, 7.073], [2.052, 0.472, 0.446], [7.502, 10.542, 8.998], [0.666, 6.612, 5.097], [5.467, 4.285, 9.64], [4.812, 1.716, 0.499], [1.171, 7.494, 7.888], [4.94, 3.141, 3.164], [9.322, 3.352, 9.458], [5.962, 1.482, 5.325], [6.159, 9.988, 0.568], [10.022, 0.349, 3.103]], "Zr": [[1.104, 9.892, 5.835], [0.83, 8.928, 2.509], [1.915, 5.898, 1.471]]}}, "structure_relaxed_by_dft": {"cubic_cell_side_angstrom": 10.816, "positions_angstrom": {"Al": [[2.05, 2.31, 7.102], [9.509, 5.935, 1.749], [8.406, 10.351, 5.754], [7.572, 6.078, 9.823], [4.508, 3.811, 7.082], [3.265, 6.092, 9.451], [7.425, 7.952, 7.069], [1.078, 2.506, 2.517], [3.887, 8.523, 7.162], [8.577, 6.993, 4.721], [6.944, 2.296, 7.486], [9.947, 0.549, 10.654], [9.89, 3.474, 3.953], [3.34, 8.494, 1.018]], "O": [[6.053, 0.737, 0.725], [0.411, 2.365, 7.374], [10.168, 1.965, 2.903], [1.471, 4.022, 1.868], [9.347, 2.9, 5.468], [1.814, 5.594, 4.339], [0.355, 6.827, 9.092], [6.601, 1.023, 8.59], [7.288, 9.18, 1.455], [10.063, 10.526, 1.557], [5.073, 6.791, 4.162], [9.993, 6.001, 4.952], [3.743, 2.033, 7.707], [2.504, 7.866, 2.444], [8.653, 10.704, 3.97], [3.615, 3.45, 4.034], [4.05, 10.065, 7.957], [3.188, 7.087, 0.045], [8.352, 7.206, 2.987], [1.821, 1.142, 1.856], [5.841, 5.711, 10.082], [4.757, 0.414, 5.672], [0.832, 0.647, 10.204], [4.725, 5.304, 6.228], [5.841, 1.899, 3.702], [9.475, 2.232, 10.514], [7.547, 9.71, 7.439], [4.011, 4.652, 8.722], [0.429, 10.491, 3.832], [4.307, 2.475, 1.794], [10.477, 4.214, 8.892], [2.853, 7.385, 8.204], [8.083, 4.397, 9.814], [7.313, 1.009, 5.92], [8.726, 2.533, 7.907], [5.464, 7.819, 6.677], [7.215, 6.395, 5.695], [2.005, 9.649, 0.786], [2.261, 0.665, 6.403], [10.511, 5.392, 0.405], [1.096, 6.447, 6.628], [2.619, 3.775, 6.301], [9.338, 4.594, 2.81], [2.805, 8.917, 5.857], [1.001, 3.15, 4.259], [6.164, 3.772, 8.123], [8.795, 10.557, 9.653], [5.293, 2.995, 10.41], [8.514, 8.517, 5.629], [8.221, 6.725, 0.601], [0.621, 8.917, 7.507], [9.887, 0.385, 6.388], [0.084, 7.083, 2.058], [7.822, 7.048, 8.451], [0.655, 8.093, 4.535], [1.923, 5.112, 10.12], [3.501, 0.944, 10.658], [5.951, 6.899, 1.812], [5.839, 4.46, 3.036], [6.385, 9.543, 9.843], [5.699, 2.772, 6.133], [4.742, 9.381, 1.144], [3.722, 5.511, 2.152]], "Si": [[7.389, 7.601, 1.732], [9.838, 2.009, 6.707], [5.116, 5.921, 2.784], [2.296, 4.069, 4.712], [0.344, 5.345, 9.784], [5.584, 6.478, 5.66], [3.832, 0.505, 7.012], [2.041, 0.456, 0.412], [7.378, 10.456, 8.9], [0.678, 6.545, 5.077], [5.467, 4.272, 9.489], [4.794, 1.735, 0.448], [1.175, 7.464, 7.869], [4.918, 3.117, 3.113], [9.192, 3.328, 9.404], [5.919, 1.453, 5.228], [6.11, 9.929, 0.579], [9.884, 0.344, 3.08]], "Zr": [[1.091, 9.825, 5.798], [0.808, 8.863, 2.48], [1.892, 5.846, 1.466]]}}, "run_times": ["melt and quench on the learned potential PET-MAD-S 1.6 (with VASP's single points, to correct its pressure), 6 runs (98 to 101 atoms): 3,912 to 7,544 s each on 4 vCPUs (AMD EPYC, Intel Xeon).", "r²SCAN+rVV10 relaxation in VASP, 6 runs (98 to 101 atoms): 242 to 711 s each on 16 vCPUs (AMD EPYC, Intel Xeon).", "r²SCAN response to a field in VASP, 4 runs (98 to 101 atoms): 1,138 to 1,677 s each on 16 vCPUs (AMD EPYC).", "r²SCAN+rVV10 force constants in VASP, 4 runs (98 to 101 atoms): 432 to 666 s each on 16 vCPUs (AMD EPYC, Intel Xeon).", "r²SCAN+rVV10 elastic constants in VASP, 6 runs (98 to 101 atoms): 677 to 1,102 s each on 16 vCPUs (AMD EPYC, Intel Xeon).", "HSE06 levels in VASP, 4 runs (98 to 101 atoms): 139 to 160 s each on 16 vCPUs (AMD EPYC).", "r²SCAN optical spectrum in VASP, 4 runs (98 to 101 atoms): 540 to 703 s each on 16 vCPUs (AMD EPYC).", "r²SCAN response to a field in VASP (again, by damped steps, as the Born charges had missed their sum rule) (98 atoms): 1,659 s on 16 vCPUs (AMD EPYC)."]}